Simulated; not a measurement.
{"formula": "CaZrSi2O7", "space_group": "C2", "property": "point defect", "of": {"defect": "Zr vacancy"}, "method": {"name": "r²SCAN supercell at one k-point, searched from several starting structures in PBEsol, corrected for its size, and set against HSE06's band edges", "program": "VASP 6.6.1, with our DFT code for the band edges and the permittivity, and pydefect 0.10.1 for the correction", "known_error": "This sort of defect wasn't checked systematically, but donors' levels deeper than 0.1 eV were 0.4 eV from measured ones on average, and anion vacancies' 0.6 eV; formation energies were 0.5 eV off for Schottky and Frenkel pairs, nearly all in halides, and a like calculation of neutral oxygen vacancies was 0.8 eV off."}, "notes": ["Charges from +4 to −4 were calculated, in a supercell of 88 atoms whose images lie 10.5 Å apart. There, at one mean-value k-point, away from Γ, VASP relaxed 77 defect structures with PBEsol, and then, with r²SCAN, the best at each charge that the defect held. A relaxation stops, often at its first step in the second functional, once it is predicted to gain under 4 meV more in the first or 8 meV in the second, and that gain is counted. One that runs out of steps may have up to 50 meV left. The size correction (after Kumagai and Oba) uses a static permittivity of 8.8 to 15.3 by axis.", "Only the nearest neighbours are listed, so longer bonds may be left out.", "The remaining notes are on the crystal's structure and ground state.", "The gap in r²SCAN is typically 20 to 30% too narrow, by our tests."], "caution": "Some of these results are doubtful; see the notes after them.", "values": {"stable_charges": null, "transition_levels": null, "formation_energy_with_fermi_level_at_valence_band_top_eV": null, "formation_energy_with_fermi_level_in_mid_gap_eV": null}, "structure": {"cell": {"a": 6.855, "b": 8.675, "c": 4.69, "beta": 101.52}, "sites": [["Ca", "2a", 0, 0, 0], ["Zr", "2a", 0, 0.6084, 0], ["Si", "4c", 0.2132, 0.2858, 0.4186], ["O", "2b", 0, 0.2338, 0.5], ["O", "4c", 0.1247, 0.7929, 0.2802], ["O", "4c", 0.1909, 0.4469, 0.2366], ["O", "4c", 0.235, 0.6464, 0.7872]], "relaxed_in": "r²SCAN", "starting_structure": "a measured one from the Crystallography Open Database"}, "ground_state": {"method": "r²SCAN", "program": "our DFT code", "energy_above_hull_meV_per_atom": 9, "magnetic_order": "none"}, "notes_on_the_results": {"notes": ["The band edges are HSE06's, by our DFT code, 6.6 eV apart. Aligned by the mean electrostatic potential, HSE06's valence-band top lies 0.82 eV below r²SCAN's, and its conduction-band bottom 0.42 eV above r²SCAN's, whose gap is 5.36 eV with the supercell's settings. Unless it is said below, a deep level stays put while those edges move, so its depth changes by that edge's shift.", "The defect's levels aren't settled, since at a charge of 0 the whole cell rearranged. Started from the same rearrangement, the perfect supercell gains nothing that matters in PBEsol, so the rearrangement is the defect's own, and reaches too far for this cell.", "The study goes on without counting those runs of the defect, so none of the numbers below is settled. As the Fermi level rises through the gap, the defect's charge goes from +1 to 0, then −1, then −3, then −4. (+1/0) lies 1.99 eV above the valence-band top and 4.60 eV below the conduction-band bottom. (0/−1) lies 2.04 eV above the valence-band top and 4.55 eV below the conduction-band bottom. (−1/−3) isn't settled: it comes out 2.26 eV above the valence-band top and 4.33 eV below the conduction-band bottom, but would move towards the trapped hole's level by as much as that one is too deep, divided by its change of charge. The crossing (−1/−4) doesn't depend on that, and lies 2.76 eV above the valence-band top. (−3/−4) lies 3.76 eV above the valence-band top and 2.83 eV below the conduction-band bottom: its hole traps itself on a single O (one with 1 Ca and 1 Si neighbours). That comes from the closed shell's own orbital, counted from the band edge, which avoids the self-interaction that spreads such a carrier. This level moves with that edge, so HSE06's shift is no part of its depth.", "At a charge of −4, its 6 nearest O (at first 2.08 to 2.14 Å away) move by 0.2 to 0.4 Å outwards. At a charge of −1, with one unpaired electron and 90% of the atoms' spin on two O, its 6 nearest O (at first 2.08 to 2.14 Å away) move by up to 0.2 Å outwards and 0.2 Å inwards, and two O have formed a bond of 1.50 Å. At a charge of 0, one O atom nearby moves 1.0 Å, and then has 1 O at 1.50 Å and 1 Si at 1.72 Å, while one other O atom moves 1.0 Å, and 4 atoms have between them formed 2 O–O bonds of 1.50 Å. At a charge of +1, with one unpaired electron and 64% of the atoms' spin on two O, one O atom nearby moves 2.0 Å, into the empty site, and then has 2 O at 1.44 Å. At a charge of −3 the defect has the trapped hole. 79% of its orbital is on one O, with 8% on another O nearby. The first O's bond to Si, of 1.55 Å, lengthens by 0.09 Å, and its bond to Ca, of 2.09 Å, lengthens by 0.18 Å. The angle between those two bonds closes from 145° to 129°.", "Formation energy, not settled: 5.78 eV with the Fermi level in mid-gap (7.12 eV at the valence-band top and −6.94 eV at the conduction-band bottom), under the conditions of growth that favour the defect most, with a chemical potential, counted from the element at 0 K, of −9.27 eV for Zr, in equilibrium with O₂ gas at 1000 K and 1 bar, solid ZrSiO₄ from the Materials Project and solid SiO₂ from the Materials Project. Under the conditions that favour it least, it costs 7.33 eV more. Where the energy is below zero, the defect would form until it had moved the Fermi level. These energies put the crystal 9 meV per atom above its competing phases of other formulas, which is within the functional's error, so it is taken as level with them, which narrows the chemical potentials' range or fixes them.", "At a charge of −3 the defect can capture an electron from the conduction-band bottom, which frees 2.83 eV. Its luminescence isn't settled, since its levels aren't, so these numbers are only for information. The atoms then move, by 4.4 amu^½ Å in mass-weighted distance, and give 1.37 eV to phonons, so the emission peaks at 1.46 eV. Of that relaxation, 0.30 eV is the correction for the cell's size, mostly for the ions' polarisation beyond it. The motion and its forces are only those within the cell. By the forces that set off that motion, the phonons' mean energy is 75 meV, and so the Huang–Rhys factor is 18. That makes the band 0.75 eV wide at half its height in the cold, and 0.80 eV at 300 K. The two states' parabolas cross 0.39 eV up, which is the classical barrier to capture without light. Any error in HSE06's gap passes into these energies.", "At a charge of +4 and 0 at least one starting structure didn't settle, or rearranged the whole cell, and is left out. At a charge of −2 or above, the vacancy's holes can bond the anions around it in many ways. So further starting structures brought those anions together, or moved one towards the empty site. The most promising new structures, if any, were also relaxed in r²SCAN, and count where it finds them clearly lower. A still lower one isn't ruled out.", "These further numbers aren't settled. A state at a charge of +3 isn't counted, since this method can't put a further, loosely held hole on the same footing as the trapped first one. Another state at a charge of 0 isn't counted, since the whole cell rearranged. If they are counted, then by r²SCAN's own states, at +4, +3, +2, +1, 0, −1, −2, −3 and −4, without the trapped one, (+3/+1) lies 0.97 eV above the valence-band top, (+1/0) lies 1.39 eV above the valence-band top and (0/−2) lies 2.46 eV above the valence-band top."]}, "run_times": {"this_property": ["Our DFT code, r²SCAN single point (11 atoms, 75 k-points): 9 s on 4 vCPUs (AMD EPYC).", "Our DFT code, HSE06 single point with band energies (11 atoms, 36 k-points, bands at 3 k-points): 34 s on 16 vCPUs (AMD EPYC).", "Our DFT code, r²SCAN single point with band energies (11 atoms, 144 k-points, bands at 4 k-points): 11 s on 4 vCPUs (AMD EPYC).", "Our DFT code, r²SCAN DFPT Γ-point phonons, permittivity and Born charges with their ground state (11 atoms, 75 k-points, further k-points of its own for the field's response): 24 s on 16 vCPUs (AMD EPYC).", "pydefect, finite-size charge corrections, 75 runs: 2 to 5 s each on 4 vCPUs, summing to 3.2 min.", "Its runs, timed or not, include those on the perfect crystal, and any on an element, but not those behind its hull of competing phases."]}}